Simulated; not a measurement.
{"fragment": "Hf(NH)Cl", "formula": "HfHNCl", "face": "HfN(100)", "about": "Part of a network of reactions for the thermal atomic layer deposition of HfN on itself. The slab was cut from the crystal at rev-vdW-DF2's lattice (a = 4.529 Å), and is 6.9 Å thick, with its lowest 50% of atoms held and Hf and N outermost. In rev-vdW-DF2 it had the lowest surface energy of 6 endings with the film's own formula, of 6 low-index faces that aren't polar, each in its smallest cell. In rev-vdW-DF2's tests of this slab with Cl, CO and an adatom, a finer k-mesh than the energies' moved an energy of adsorption by up to 0.02 eV (1.1%), a wider cell (where the site was the same) by 0.01 eV (0.6%), and more held layers by 0.07 eV (3.0%), where the percentages are of those energies' mean size. Its low work function can bring the program's warning of density in the vacuum, but 7.5 Å more vacuum moved the energies of NH₃, NH₂ and Br by at most 0.001 eV (0.1% of their binding). Vibrations are taken on a rigid slab, so by the reduced mass the stretch of a bond to one of its N, other than H's, can be a quarter or more too low.", "method": "Plane-wave PAW DFT. rev-vdW-DF2 made the structures and vibrations, from starts that learned potentials proposed, and r²SCAN+rVV10, optB88-vdW and RPBE are single points on those structures. optB88-vdW is close kin to rev-vdW-DF2, so their agreement shows little, and RPBE has no dispersion, so it binds large fragments too weakly. A star marks what is adsorbed. Each fragment is alone in its cell on a clean face, where a film that grows is crowded and rough. Energies are electronic, with no zero-point energy unless they say so. The slab is Hf40N40, with its lowest 40 atoms held, in a cell of 1.03 nm² by 25 Å, with a dipole correction. Its k-mesh is 2×2 shifted for structures and 3×3 for energies, which are extrapolated from a Gaussian smearing of 0.2 eV. Each energy had a search for lower electronic states. rev-vdW-DF2's also tested for a magnet, and the other methods have spin only where it found one. Free molecules and solids were relaxed in rev-vdW-DF2 too, in cells and meshes of their own, and each method has one cutoff for them and the slab. Atoms count as bonded within 1.22 times the sum of their covalent radii plus 0.1 Å, and hollows of different stacking aren't told apart. Wavenumbers are with the slab held still, so by the reduced mass the stretch of a bond to one of its atoms is too low, by up to about half where that atom is much the lighter.", "search": "The learned potential PET-MAD relaxed 112 starts, which were made by docking it at random sites. It then tried 64 changes to the lowest. Another learned potential relaxed 144 more starts. DFT relaxed 2 of the proposed structures.", "known_errors": ["Against 9 binding energies of H, O and small molecules on Ru, Rh and Ir, derived from measurements, the mean absolute error was 0.33 eV (29% of the mean size) in rev-vdW-DF2, 0.49 (43%) in r²SCAN+rVV10, 0.33 (29%) in optB88-vdW and 0.29 (25%) in RPBE. In rev-vdW-DF2, all of them were too strong. RPBE's error is mostly that of NH₃ and two alkanes, which it binds too weakly or not at all. In rev-vdW-DF2, 7 differences between them of over 0.2 eV (0.61 on average) were 25% off, and 100% had the right sign. So rev-vdW-DF2 missed our pass mark (0.2 eV and 25%, with differences under 50% off and 85% right in sign). Trends between faces are barely tested. No measured case had a halogen, a precursor or a large ligand, or was on Mo or a compound.", "In all 26 whole reactions that were checked against tabulated enthalpies (of metal halides, carbonyls and RuO₄), all four methods put the way from the gaseous precursor to the film too far uphill, by a mean 1.6 to 1.9 eV a molecule (47% to 57% of the mean size). Their spread doesn't show this error, and how it's shared among the steps is unknown.", "A random 75 early fragments were searched again, about three times as hard and from another seed. In rev-vdW-DF2 that found a state over 0.1 eV lower (3% of a mean formation energy) in 6 of them, by at most 0.8 eV. The larger ones among them had had about 50 to 65 starts on PET-MAD, where later ones have 112."], "formation_energy_eV": {"reaction": "Hf(solid) + HCl(g) + NH3(g) → Hf(NH)Cl* + 1.5 H2(g)", "rev-vdW-DF2": -3.32, "r²SCAN+rVV10": -3.72, "optB88-vdW": -3.64, "RPBE": -2.48, "range": "1.24 eV, 38% of their mean size (0.40 eV without RPBE)", "signs": "agree"}, "in_rev-vdW-DF2": {"bonded": "Hf to 4 Hf and 1 N; Cl to 1 Hf; N to 1 Hf", "bonds_to_the_slab_Å": {"Hf1–N(s)": [2.06], "Hf1–Hf(s)": [3.05, 3.15, 3.16, 3.17], "Cl2–Hf(s)": [2.7], "N3–Hf(s)": [2.14]}, "own_bonds_Å": {"Hf1–Cl2": 2.52, "Hf1–N3": 1.98, "N3–H4": 1.02}, "bader_charge_e": -0.61, "bader_charges_e": {"Hf1": 1.27, "Cl2": -0.76, "N3": -1.48, "H4": 0.35}, "work_function_eV": {"clean": 2.87, "with_it": 3.35}, "d_band_centre_of_the_bonded_atoms_when_clean_eV": 1.44, "largest_move_of_a_slab_atom_Å": 0.25, "wavenumbers_cm-1": "63 83 88 147 159 165 268 415 417 572 642 3445", "structure_Å": "Hf1 0.00 0.00 2.06; Cl2 2.19 -1.10 2.65; N3 -1.77 0.88 2.20; H4 -2.45 1.21 2.89; Hf(s) -1.03 -2.11 -0.05; Hf(s) 1.07 2.09 -0.05; Hf(s) -2.08 1.04 0.09; Hf(s) 2.11 -1.06 -0.05; N(s) 0.01 0.00 0.00"}, "run_times": ["a search for a fragment's poses with the learned potential PET-MAD (84 atoms): 436 s on 16 vCPUs (Intel Xeon).", "relaxations with a learned potential, and not DFT (84 atoms): 23 s on one shared H100.", "rev-vdW-DF2 relaxation of a slab, 3 runs (80 to 84 atoms): 41 to 416 s each on 16 vCPUs (AMD EPYC, Intel Xeon).", "rev-vdW-DF2 single point on a slab, with a search for lower electronic states, 3 runs (80 to 84 atoms): 50 to 723 s each on 16 vCPUs (AMD EPYC, Intel Xeon).", "r²SCAN+rVV10 single point on a slab, with a search for lower electronic states, 2 runs (80 to 84 atoms): 185 to 187 s each on 16 vCPUs (AMD EPYC).", "optB88-vdW single point on a slab, with a search for lower electronic states, 2 runs (80 to 84 atoms): 68 to 412 s each on 16 vCPUs (AMD EPYC, Intel Xeon).", "RPBE single point on a slab, with a search for lower electronic states, 2 runs (80 to 84 atoms): 60 to 108 s each on 16 vCPUs (AMD EPYC, Intel Xeon).", "rev-vdW-DF2 force constants of an adsorbate by finite differences in the DFT code (84 atoms): 2,109 s on 16 vCPUs (Intel Xeon)."]}